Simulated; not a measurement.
{"formula": "In2TeO6", "space_group": "P321", "property": "point defect", "of": {"defect": "Sb on Te's site", "site": ["Te", "1a", 0, 0, 0]}, "method": {"name": "DD-RSH-CAM supercell at one k-point, with the atoms held where r²SCAN left them after a search in PBEsol, and corrected for its size", "program": "VASP 6.6.1, with our DFT code for the band gap and the permittivities, and pydefect 0.10.1 for the correction", "known_error": "Four deep acceptors' levels were 0.4 to 1.2 eV deeper than measured."}, "notes": ["VASP then ran DD-RSH-CAM on three of the defect's structures and on the perfect cell, with the atoms held. Those are the states that were stable in r²SCAN or might become so, and the hybrid hasn't tested any other charge. The valence-band top is the perfect cell's highest level, moved by r²SCAN's step from its k-point to the true top, and the gap of 4.4 eV is DD-RSH-CAM's by our DFT code. These values leave out spin–orbit coupling, which hardly changes the ground state's gap. DD-RSH-CAM's share of exact exchange falls from 100% at short range to 25% at long range, which is the inverse of the crystal's electronic permittivity, and is half way between at 0.3 Å.", "This Sb has no valence electron left to give once the defect's charge is −1, so at +1 the further holes are on the host's atoms. Only the nearest neighbours are listed, so longer bonds may be left out.", "The remaining notes are on the crystal's structure and ground state.", "The gap of an oxide of Zn, Cd, In or tetravalent Sn in r²SCAN is often half the real one."], "caution": "Some of these results are doubtful; see the notes after them.", "values": {"host_band_gap_eV": 4.43, "stable_charges": [1, 0, -1], "further_charges_may_be_stable": true, "transition_levels": [{"charges": "+1/0", "above_valence_band_eV": 0.51, "below_conduction_band_eV": 3.91}, {"charges": "0/-1", "above_valence_band_eV": 1.98, "below_conduction_band_eV": 2.45}]}, "structure": {"cell": {"a": 8.923, "c": 4.845}, "sites": [["In", "3e", 0.3698, 0, 0], ["In", "3f", 0.7065, 0, 0.5], ["Te", "1a", 0, 0, 0], ["Te", "2d", "1/3", "2/3", 0.4913], ["O", "6g", 0.0864, 0.2059, 0.2194], ["O", "6g", 0.1285, 0.5887, 0.2677], ["O", "6g", 0.2206, 0.46, 0.7148]], "relaxed_in": "r²SCAN", "starting_structure": "a calculated one from the Materials Project"}, "ground_state": {"method": "r²SCAN", "program": "our DFT code", "energy_above_hull_meV_per_atom": 0, "magnetic_order": "none"}, "notes_on_the_results": {"notes": ["Charges from +1 to −1 were calculated, in a supercell of 81 atoms whose images lie 10.2 Å apart. There, at one mean-value k-point, away from Γ, VASP relaxed ten defect structures with PBEsol, and then, with r²SCAN, the best at each charge that the defect held. A relaxation stops, often at its first step in the second functional, once it is predicted to gain under 4 meV more in the first or 8 meV in the second, and that gain is counted. One that runs out of steps may have up to 50 meV left. The size correction (after Kumagai and Oba) uses a static permittivity of 11.3 to 11.7 by axis. Of two sites it is on the one that is lowest at a charge of −1, by 0.07 eV in PBEsol. Its other charges were started only there, and on another site its levels may differ.", "As the Fermi level rises through the gap, the defect's charge goes from +1 to 0, then −1. (+1/0) lies 0.51 eV above the valence-band top and 3.91 eV below the conduction-band bottom. (0/−1) lies 1.98 eV above the valence-band top and 2.45 eV below the conduction-band bottom.", "Counting from the valence-band top, the study from r²SCAN's energies, in HSE06's gap of 3.1 eV, has (0/−1) at 1.10 eV. That puts (0/−1) 1.99 eV below HSE06's conduction-band bottom. That study's energy at a charge of 0 isn't plain r²SCAN's, whose self-interaction tends to spread a carrier. The trapped hole's energy is taken from its orbital, as calculated in the same structure without that carrier.", "At a charge of −1, it has 6 O at 1.97 Å, where Te had 6 O at 1.92 Å. At a charge of 0, with one unpaired electron and 80% of the atoms' spin on one O, it has 6 O at 1.93 to 2.05 Å, where Te had 6 O at 1.92 Å. At a charge of +1, it has 6 O at 1.90 to 2.05 Å, where Te had 6 O at 1.92 Å, and lies 0.3 Å off the site.", "At a charge of 0, DD-RSH-CAM leaves a force of 1.8 eV/Å, net of any in the perfect cell, on an atom, so that state might gain up to some tenths of an eV by relaxing. With self-interaction taken out, the study in r²SCAN traps a hole 1.10 eV from the valence-band top, at a charge of 0. Methods can differ by half an eV or more on such a carrier, even on one structure.", "No starting structure put a second hole into the first one's distortion, so a state with two may lie lower than any here, which would deepen its level or add one.", "In the study in r²SCAN, the last hole at a charge of +1 is bound hardly more deeply, if at all, than one that traps itself in the perfect crystal, which gains 0.70 eV with its self-interaction avoided. So it may belong or pass to the host, and that charge may not be stable. In our tests on nine oxides of Zn, Cd or main-group metals, DD-RSH-CAM's gap was always wider than the measured one, by 0.7 eV on average. So this gap may be too wide, and levels may lie nearer one edge or both than is given.", "The remaining notes are on the crystal's structure and ground state.", "An estimate puts this formula's other structure higher. It rests on a stored DFT result in our DFT code's r²SCAN+rVV10, shifted by a fit to the scale of our DFT code's r²SCAN. Only the shift depends on a structure that a learned potential relaxed."]}, "run_times": {"this_property": ["Our DFT code, r²SCAN DFPT permittivity and Born charges with their ground state (27 atoms, 45 k-points, further k-points of its own for the field's response): 1.7 min on 16 vCPUs (AMD EPYC).", "Our DFT code, RPA@r²SCAN dielectric matrix at one q-point with its ground state (27 atoms, 2 k-points, 1,394 empty bands, 150 eV screening cutoff): 32 s on 16 vCPUs (AMD EPYC).", "Our DFT code, DD-RSH-CAM single point (27 atoms, 36 k-points): 76 s on 16 vCPUs (AMD EPYC).", "Our DFT code, DD-RSH-CAM's screened stand-in single point with band energies (27 atoms, 36 k-points, bands at 1 k-point): 93 s on 16 vCPUs (AMD EPYC).", "Our DFT code, r²SCAN single point (27 atoms, 36 k-points): 20 s on 4 vCPUs (Intel Xeon 6975P-C).", "Our DFT code, HSE06 single point with band energies (27 atoms, 36 k-points, bands at 1 k-point): 66 s on 16 vCPUs (AMD EPYC).", "Our DFT code, r²SCAN single point with band energies (27 atoms, 72 k-points, bands at 4 k-points): 27 s on 4 vCPUs (Intel Xeon 6975P-C).", "Our DFT code, r²SCAN DFPT Γ-point phonons, permittivity and Born charges with their ground state (27 atoms, 45 k-points, further k-points of its own for the field's response): 2.2 min on 16 vCPUs (AMD EPYC).", "pydefect, finite-size charge corrections, 15 runs: 2 to 3 s each on 4 vCPUs, summing to 34 s.", "Its runs, timed or not, include those on the perfect crystal, and the semilocal search for the defect's structures."]}}